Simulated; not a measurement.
{"step": "SiF2I* → SiFI* + F*", "face": "NiSi(111)", "about": "Part of a network of reactions for the thermal atomic layer deposition of NiSi on itself. The slab was cut from the crystal at rev-vdW-DF2's lattice (a = 5.156, b = 3.364, c = 5.600 Å), and is 8.2 Å thick, with its lowest 57% of atoms held and Ni and Si outermost. In rev-vdW-DF2 it had the lowest surface energy, by only 1 to 3%, of 39 endings of 9 low-index faces that aren't polar, each in its smallest cell, at chemical potentials midway between those of the film's equilibria with its two neighbouring solids. In rev-vdW-DF2's tests of this slab with Cl, CO and an adatom, a finer k-mesh than the energies' moved an energy of adsorption by up to 0.01 eV (0.8%), a wider cell (where the site was the same) by 0.009 eV (0.7%), and more held layers by 0.03 eV (2.3%), where the percentages are of those energies' mean size.", "method": "Plane-wave PAW DFT in our DFT code. rev-vdW-DF2 made the structures and vibrations, from starts that learned potentials proposed, and r²SCAN+rVV10, optB88-vdW and RPBE are single points on those structures. optB88-vdW is close kin to rev-vdW-DF2, so their agreement shows little, and RPBE has no dispersion, so it binds large fragments too weakly. A star marks what is adsorbed. Each fragment is alone in its cell on a clean face, where a film that grows is crowded and rough. Energies are electronic, with no zero-point energy unless they say so. The slab is Ni42Si48, with its lowest 51 atoms held, in a cell of 1.16 nm² by 25 Å, with a dipole correction. Its k-mesh is 2×2 shifted for structures and 3×3 shifted for energies, which are extrapolated from a Gaussian smearing of 0.2 eV. Each energy had a search for lower electronic states. rev-vdW-DF2's also tested for a magnet, and the other methods have spin only where it found one. Wavenumbers are with the slab held still, so by the reduced mass the stretch of a bond to one of its atoms is too low, by up to about half where that atom is much the lighter. Reactants and products are each at their lowest found, and apart, from runs that aren't among those timed here. Atoms count as bonded within 1.22 times the sum of their covalent radii plus 0.1 Å, and hollows of different stacking aren't told apart.", "search": "The learned potential PET-MAD began 18 scans and 40 guesses with the bonds half made, and refined the lowest, which it also tried at 24 other places. Another learned potential climbed from 32 copies of the lowest tops. DFT tried 3 of the lowest paths, and a lower one may exist. Moves between sites and conformers are taken to be faster than the step. One calculator jumped between all these structures, which is the likely cause of any warning on its trajectory's energy.", "known_errors": ["Against 15 barriers of small molecules on Ru, Rh, Ir and NiAl, derived from measurements (three are those of functionals that match molecular beams, one of them RPBE), the mean absolute error was 0.41 eV (46% of the mean size) in rev-vdW-DF2, 0.50 (55%) in r²SCAN+rVV10, 0.35 (39%) in optB88-vdW and 0.16 (18%) in RPBE. On average rev-vdW-DF2 put the 7 from the gas 0.56 eV (77%) too low, the 5 splittings on the surface 0.29 eV (31%) too low and the 3 recombinations 0.28 eV (22%) too high. In rev-vdW-DF2, 29 differences between them of over 0.2 eV (0.87 on average) were 58% off, and 86% had the right sign. So rev-vdW-DF2 missed our pass mark (0.2 eV and 25%, with differences under 50% off and 85% right in sign). RPBE met it. Trends between faces are barely tested. No measured case had a halogen, a precursor or a large ligand, or was on Mo or a silicide.", "A random 162 steps were searched again on PET-MAD alone, about three times as hard and from another seed. In rev-vdW-DF2 its top was over 0.1 eV lower (about 14% of a typical barrier) in 24, and that much higher in 11. Only 10 of the lower ones were converged saddles that lead to the products, and those were at most 0.5 eV lower.", "As a test of the program alone, VASP made r²SCAN+rVV10 single points on the same structures for 1099 steps of smaller fragments without spin. Its barriers differed from our DFT code's by a mean 0.004 eV (0.6% of their mean size), and by at most 0.03."], "outcome": "The top is a saddle that was converged on DFT's forces, with a negative curvature along its mode. DFT relaxations from its two sides gave the structures before and after it. Those could stop at 0.05 eV/Å, so either may be a shelf and no true minimum.", "reaction_energy_eV": {"rev-vdW-DF2": -0.44, "r²SCAN+rVV10": -0.7, "optB88-vdW": -0.38, "RPBE": -0.36, "range": "0.34 eV, 72% of their mean size (0.32 eV without RPBE)", "signs": "agree"}, "in_rev-vdW-DF2": {"apart": {"SiF2I*": "Si to 1 Ni; I to 1 Si", "F*": "F to 1 Si", "SiFI*": "Si to 1 Ni and 3 Si; I to 1 Si"}, "along_the_path": {"before": {"eV_against_the_top_on_the_structures_mesh": -0.29, "parting_Si2–F3_Å": 1.61, "bonded": "Si to 1 Ni"}, "top": {"eV_against_the_top_on_the_structures_mesh": 0.0, "parting_Si2–F3_Å": 2.15, "bonded": "Si to 1 Ni and 1 Si; F to 1 Si"}, "after": {"eV_against_the_top_on_the_structures_mesh": -0.77, "parting_Si2–F3_Å": 4.03, "bonded": "Si to 2 Ni and 1 Si; F to 1 Si; I to 1 Si"}}, "at_the_top": {"bonds_to_the_slab_Å": {"Si2–Ni(s)": [2.17], "Si2–Si(s)": [2.8], "F3–Si(s)": [1.74]}, "own_bonds_Å": {"F1–Si2": 1.6, "Si2–F3": 2.15, "Si2–I4": 2.47}, "bader_charge_e": -0.45, "bader_charges_e": {"F1": -0.85, "Si2": 1.7, "F3": -0.87, "I4": -0.42}, "work_function_eV": {"clean": 4.92, "with_it": 4.96}, "d_band_centre_of_the_bonded_atoms_when_clean_eV": -1.9, "largest_move_of_a_slab_atom_Å": 0.16, "wavenumbers_cm-1": "117i 20 31 69 92 159 181 201 229 412 480 846", "structure_Å": "F1 0.00 0.00 2.79; Si2 0.68 -0.99 1.73; F3 -1.11 -2.18 1.66; I4 2.06 -2.50 3.10; Ni(s) 0.69 -0.83 -0.43; Si(s) -0.94 -2.41 -0.05"}}, "notes_on_the_results": {"doubts": ["SiFI* moves an atom of the slab by 0.9 Å, so it doesn't simply lie on the face as that was cut."]}, "run_times": ["a search for a fragment's poses with the learned potential PET-MAD (94 atoms): 860 s on 16 vCPUs (Intel Xeon).", "a search for a step's saddles with the learned potential PET-MAD (94 atoms): 1,935 s on 16 vCPUs (AMD EPYC).", "rev-vdW-DF2 search for a saddle and its ends in our DFT code, with the learned potential PET-MAD choosing the steps, 2 runs (94 atoms): 1,257 to 2,338 s each on 16 vCPUs (AMD EPYC, Intel Xeon).", "rev-vdW-DF2 relaxation of a slab in our DFT code (90 atoms): 40 s on 16 vCPUs (AMD EPYC).", "rev-vdW-DF2 single point on a slab in our DFT code, with a search for lower electronic states, 3 runs (90 to 94 atoms): 27 to 569 s each on 16 vCPUs (AMD EPYC, Intel Xeon).", "r²SCAN+rVV10 single point on a slab in our DFT code, with a search for lower electronic states, 2 runs (90 to 94 atoms): 126 to 408 s each on 16 vCPUs (AMD EPYC, Intel Xeon).", "optB88-vdW single point on a slab in our DFT code, with a search for lower electronic states, 2 runs (90 to 94 atoms): 44 to 45 s each on 16 vCPUs (AMD EPYC).", "RPBE single point on a slab in our DFT code, with a search for lower electronic states, 2 runs (90 to 94 atoms): 29 to 35 s each on 16 vCPUs (AMD EPYC).", "searches for saddles and their ends with a learned potential, and not DFT (94 atoms): 16 s on one shared H100.", "rev-vdW-DF2 force constants of an adsorbate by finite differences in our DFT code (94 atoms): 387 s on 16 vCPUs (Intel Xeon)."]}